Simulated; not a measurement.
{"material": "amorphous Al₄₀Si₃₀Y₃₀ oxide", "nominal_atomic_percent": {"Al": 15.09, "O": 62.26, "Si": 11.32, "Y": 11.32}, "how_its_cells_were_made": "The learned potential PET-MAD-S 1.6 cooled 6 melts of about 98 atoms (starting temperature 3700 to 4100 K) at 82 to 91 K/ps, with its pressure corrected to DFT's, to 45% of their starting temperature, and then to 300 K in a few ps. VASP, in r²SCAN+rVV10 without spin, then relaxed each glass's atoms and volume at 0 K. Springs kept the hot anions from pairing. So fast a quench leaves more disorder than a real glass has, and the composition may really crystallise or unmix.", "cells": 6, "density": {"method": "The volume that VASP's r²SCAN+rVV10 gave after the learned potential's quench.", "known_error": "It was 4% from the measured density (root mean square) in 45 oxide glasses and dense films.", "g_per_cm3": 3.64}, "thermal_conductivity": {"method": "Calculated by the harmonic theory of Allen and Feldman, in r²SCAN+rVV10 without spin, by our plane-wave PAW DFT code. That relaxed each cell's atoms again at its volume, to 0.003 eV/Å, and found its force constants by perturbation theory, at 500 eV and Γ. They were interpolated to 4×4×4 wavevectors, with the long-ranged forces of the Born charges. A mode's diffusivity sums its couplings to the others by the heat flux, and we gave that sum's delta function a Gaussian's standard deviation of 1.3 to 1.4 meV, which is four spacings of the lower half of the modes. The modes have Bose–Einstein statistics, and the structure is frozen at every temperature. Anharmonicity, the long free paths of sound waves, any electrons' heat and a film's interfaces are left out.", "known_error": "It usually reads low, and it failed its check on films. For about 55 bulk oxide glasses at room temperature, it gave a median 0.8 of the measured value, and 0.65 to 1.1 for eight in ten. About a quarter of those were measured as diffusivities, which we multiplied by our own heat capacities. For 19 oxide and nitride films the median was 0.8 too, but that range was 0.5 to 1.6, and it predicted the changes between one laboratory's films no better than assuming none. In–Zn and In–Ga–Zn oxides read 0.45 to 0.75, and no oxide of Hf or Zr could be checked. Other temperatures are nearly unchecked, and the cold values can be much lower still, as Si₃N₄'s was at 100 K.", "numerical_tests": "In tests on three to fourteen oxide cells each, other k-points, a higher cutoff or HSE06 moved the value at 300 K by under 2%. Twice the atoms moved Al₂O₃'s by 2%, and SiO₂'s by −1 ± 8%. VASP's force constants, with our own sum, agreed within 3% in two cells.", "at_300_k_w_per_m_k": 0.893, "its_standard_error_over_the_cells": 0.02, "by_cell_at_300_k_w_per_m_k": {"1": 0.876, "2": 0.863, "3": 0.912, "4": 0.848, "5": 0.895, "6": 0.966}, "thermal_diffusivity_at_300_k_mm2_per_s": 0.403, "by_temperature_w_per_m_k": {"100 K": 0.429, "150 K": 0.609, "200 K": 0.736, "250 K": 0.827, "300 K": 0.893, "400 K": 0.98, "500 K": 1.03, "600 K": 1.06}}, "minimum_thermal_conductivity": {"method": "Cahill and Pohl's formula, for comparison, with the speeds of sound from Voigt's averages of VASP's r²SCAN+rVV10 elastic constants. For those a learned potential proposed how the ions follow a strain.", "known_error": "For about 75 oxides and nitrides, the value at 300 K was a median 1.0 times the measured one, and 0.7 to 1.6 for eight in ten. Such cells' Young's moduli average about a fifth under the measured ones, so the speeds are probably a tenth low.", "longitudinal_and_transverse_speeds_km_per_s": [6.37, 3.45], "at_300_k_w_per_m_k": 1.1, "at_high_temperature_w_per_m_k": 1.4}, "thermodynamics": {"method": "Our harmonic sums over the same r²SCAN+rVV10 modes of our DFT code, at constant volume.", "known_error": "They weren't checked against measurements. They leave out anharmonicity, expansion, the glass transition and the configurational entropy.", "heat_capacity_j_per_g_k": {"100 K": 0.221, "150 K": 0.351, "200 K": 0.457, "250 K": 0.542, "300 K": 0.61, "400 K": 0.705, "500 K": 0.765, "600 K": 0.804}, "vibrational_entropy_at_300_k_j_per_k_and_mole_of_atoms": 15.8, "zero_point_energy_mev_per_atom": 86.8}, "vibrations": {"method": "Our sums over the same harmonic r²SCAN+rVV10 modes and Allen–Feldman diffusivities of our DFT code, with the cells pooled. A participation ratio is 1 where all atoms share a mode's energy equally.", "known_error": "They weren't checked against measurements. In four cells of various glasses, VASP's wavenumbers agreed within about 5 cm⁻¹ (root mean square). So small a cell describes the lowest band poorly, and overstates a localised mode's participation ratio.", "columns": ["per cent of the modes", "their mean diffusivity in mm²/s", "per cent of the conductivity at 300 K", "their mean participation ratio at Γ", "per cent of the infrared intensity at Γ, by the Born charges of every cell"], "by_wavenumber_per_cm": {"0 to 100": [5.1, 0.808, 15.3, 0.24, 0.7], "100 to 200": [14.9, 0.533, 28.3, 0.35, 3.8], "200 to 300": [15.2, 0.415, 20.9, 0.45, 6.8], "300 to 400": [13.6, 0.35, 14.2, 0.43, 9.7], "400 to 500": [12.2, 0.317, 9.9, 0.41, 12.3], "500 to 600": [9.0, 0.26, 5.1, 0.34, 8.5], "600 to 700": [7.2, 0.217, 2.8, 0.26, 8.4], "700 to 800": [5.4, 0.151, 1.1, 0.15, 10.6], "800 to 900": [5.7, 0.142, 0.9, 0.12, 14.3], "900 to 1000": [6.8, 0.161, 0.9, 0.14, 12.9], "1000 to 1100": [3.9, 0.209, 0.5, 0.1, 9.8], "1100 to 1200": [0.9, 0.16, 0.1, 0.04, 2.2]}}, "dielectric_response": {"method": "Perturbation theory in r²SCAN+rVV10 by our DFT code, on a shifted 2×2×2 mesh, with the ions' part from the harmonic modes at Γ. One soft mode can dominate that part in a cell, so these are medians over every cell.", "known_error": "These weren't themselves checked against measurements. In 356 oxide cells both constants were a median 2% above those of a method in VASP, whose static constant erred by about 25% against measured oxides. That one was 1.6 to 1.8 times too high for five of nine films with much La or Zr, and only 0.4 to 0.6 of the four highest measured constants, those of Nb₂O₅, SrTa₂O₆, LaLuO₃ and a bismuth borate.", "electronic_dielectric_constant": 2.96, "static_dielectric_constant": 10.0, "mean_born_charges_e": {"Al": 2.76, "O": -1.9, "Si": 3.17, "Y": 3.64}}, "run_times": ["r²SCAN+rVV10 relaxation, perturbation theory with a field and Allen–Feldman sums in our DFT code, 6 runs (98 to 101 atoms): 347 to 486 s each on 16 vCPUs (AMD EPYC)."]}